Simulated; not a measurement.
{"formula": "SrSnSiO5", "space_group": "C2/c", "property": "phonon spectrum", "method": {"name": "harmonic phonons by finite displacements in r²SCAN", "program": "The DFT code for the forces and phonopy 4.13 for the interpolation, with our own scripts for the force constants and sums", "known_error": "In our tests of r²SCAN on insulators without moments, the highest optical frequency at Γ, without any longitudinal shift, was typically 1.3% from the measured one (91 crystals) and the entropy at 298 K 1.2% (62), with nine in ten within about 6 and 4%, but one soft polar mode was 30% too low."}, "notes": ["The force constants are from frozen waves at 6 distinct wavevectors, on a superlattice that is at least 11 Å across.", "The LO–TO splitting is from Born charges and ε∞ found by perturbation theory with r²SCAN.", "The optical frequencies at Γ are without the shift of the longitudinal modes.", "The sums over the modes are given whether or not the crystal survives to each temperature, and leave out anharmonicity and thermal expansion.", "An instability between the calculated wavevectors could be missed, as could a weak one to a uniform strain.", "The Debye temperature is that of a Debye spectrum with the same mean frequency, and can lie far from the usual one, which rests on the sound waves.", "The dispersion's lines are in the reciprocal axes of the conventional cell, and run from Γ up to the wave that doubles the primitive cell. A point with * is interpolated, which is least sure for the lowest branches, and can make a real mode imaginary. At ζ = 0 the longitudinal modes have their shift for that direction.", "Wavevectors q are in the reciprocal axes of the conventional cell. After ≡ comes the shortest equivalent one.", "The values leave out spin–orbit coupling.", "The remaining notes are on the crystal's structure and ground state.", "The gap in r²SCAN is typically 20 to 30% too narrow, by our tests."], "structure": {"cell": {"a": 6.823, "b": 9.149, "c": 7.228, "beta": 113.55}, "sites": [["Sr", "4e", 0, 0.3383, 0.25], ["Sn", "4a", 0, 0, 0], ["Si", "4e", 0, 0.686, 0.25], ["O", "4e", 0, 0.079, 0.25], ["O", "8f", 0.1, 0.2109, 0.6223], ["O", "8f", 0.1796, 0.4239, 0.9085]], "relaxed_in": "r²SCAN", "starting_structure": "a calculated one from the Alexandria database"}, "values": {"has_imaginary_modes": false, "highest_frequency_cm-1": 981, "optical_frequencies_at_gamma_cm-1": [51, 52, 99, 140, 142, 150, 161, 178, 209, 216, 217, 238, 251, 256, 260, 276, 278, 284, 295, 308, 312, 322, 336, 363, 412, 427, 453, 476, 487, 512, 526, 532, 538, 539, 552, 740, 810, 838, 846, 849, 854, 865, 872, 883, 941], "highest_longitudinal_frequency_at_gamma_cm-1": 981, "frequencies_at_zone_boundary_cm-1": {"q = (1/2, 1/2, 1/2)": [32, 61, 100, 111, 121, 129, 138, 145, 156, 179, 194, 194, 208, 217, 228, 242, 242, 254, 278, 279, 293, 299, 314, 317, 325, 349, 370, 372, 437, 457, 477, 500, 512, 522, 539, 542, 554, 563, 774, 796, 841, 846, 855, 858, 878, 879, 915, 975], "q = (1/2, 1/2, 0)": [43, 60, 75, 100, 116, 135, 140, 152, 153, 170, 171, 196, 200, 209, 226, 230, 262, 264, 265, 279, 290, 317, 320, 328, 331, 342, 372, 373, 447, 455, 476, 509, 513, 530, 533, 536, 543, 575, 752, 811, 842, 845, 851, 868, 879, 887, 911, 968], "q = (1, 0, 0) ≡ (0, 1, 0)": [45, 51, 85, 110, 119, 133, 135, 144, 158, 167, 185, 212, 213, 216, 236, 246, 255, 259, 262, 280, 295, 297, 304, 328, 339, 344, 358, 371, 470, 472, 472, 491, 516, 524, 539, 543, 549, 564, 735, 810, 842, 846, 851, 866, 877, 898, 919, 972], "q = (0, 0, 1/2)": [54, 54, 81, 81, 103, 103, 137, 137, 177, 177, 188, 188, 223, 223, 246, 246, 260, 260, 264, 264, 300, 300, 314, 314, 329, 329, 395, 395, 437, 437, 489, 489, 522, 522, 532, 532, 549, 549, 785, 785, 842, 842, 856, 856, 876, 876, 953, 953], "q = (1, 0, 1/2) ≡ (0, 1, 1/2)": [62, 62, 109, 109, 121, 121, 144, 144, 179, 179, 192, 192, 215, 215, 224, 224, 273, 273, 278, 278, 284, 284, 309, 309, 337, 337, 369, 369, 470, 470, 492, 492, 505, 505, 540, 540, 556, 556, 776, 776, 849, 849, 854, 854, 883, 883, 949, 949]}, "dispersion_cm-1": {"(ζ, 0, 0)": {"ζ = 0": [0, 0, 0, 51, 54, 99, 142, 142, 150, 161, 188, 209, 217, 217, 251, 255, 256, 262, 276, 284, 295, 308, 312, 322, 329, 363, 373, 412, 427, 453, 487, 489, 512, 526, 532, 539, 552, 552, 740, 812, 838, 846, 854, 865, 871, 883, 941, 951], "ζ = 1/2*": [46, 59, 80, 85, 96, 138, 150, 151, 155, 161, 174, 195, 209, 217, 232, 251, 252, 264, 275, 280, 301, 308, 311, 322, 331, 334, 362, 384, 450, 459, 480, 494, 507, 511, 541, 541, 560, 563, 752, 811, 840, 854, 855, 868, 872, 882, 936, 947], "ζ = 1": [45, 51, 85, 110, 119, 133, 135, 144, 158, 167, 185, 212, 213, 216, 236, 246, 255, 259, 262, 280, 295, 297, 304, 328, 339, 344, 358, 371, 470, 472, 472, 491, 516, 524, 539, 543, 549, 564, 735, 810, 842, 846, 851, 866, 877, 898, 919, 972]}, "(0, ζ, 0)": {"ζ = 0": [0, 0, 0, 51, 52, 99, 140, 142, 150, 161, 178, 209, 216, 217, 238, 253, 256, 260, 276, 278, 295, 305, 308, 322, 336, 353, 363, 420, 427, 471, 476, 487, 524, 526, 532, 538, 552, 573, 740, 810, 838, 849, 852, 854, 865, 872, 941, 981], "ζ = 1/2*": [29, 45, 63, 75, 117, 133, 136, 148, 153, 159, 175, 184, 203, 227, 240, 243, 249, 260, 262, 286, 295, 304, 323, 325, 329, 345, 371, 387, 444, 473, 475, 506, 521, 521, 532, 541, 549, 569, 737, 811, 840, 846, 855, 859, 872, 881, 931, 978], "ζ = 1": [45, 51, 85, 110, 119, 133, 135, 144, 158, 167, 185, 212, 213, 216, 236, 246, 255, 259, 262, 280, 295, 297, 304, 328, 339, 344, 358, 371, 470, 472, 472, 491, 516, 524, 539, 543, 549, 564, 735, 810, 842, 846, 851, 866, 877, 898, 919, 972]}, "(0, 0, ζ)": {"ζ = 0": [0, 0, 0, 51, 68, 99, 142, 144, 150, 161, 178, 209, 217, 224, 251, 256, 257, 272, 276, 284, 295, 308, 312, 313, 322, 336, 363, 412, 427, 453, 487, 499, 512, 526, 532, 539, 540, 552, 740, 827, 838, 846, 854, 858, 865, 883, 941, 961], "ζ = 1/4*": [31, 45, 63, 63, 89, 112, 123, 141, 162, 167, 185, 200, 218, 227, 248, 252, 256, 267, 268, 279, 295, 307, 310, 313, 325, 334, 375, 408, 429, 447, 483, 504, 509, 526, 532, 537, 542, 552, 754, 815, 838, 848, 850, 859, 869, 881, 945, 959], "ζ = 1/2": [54, 54, 81, 81, 103, 103, 137, 137, 177, 177, 188, 188, 223, 223, 246, 246, 260, 260, 264, 264, 300, 300, 314, 314, 329, 329, 395, 395, 437, 437, 489, 489, 522, 522, 532, 532, 549, 549, 785, 785, 842, 842, 856, 856, 876, 876, 953, 953]}}, "density_of_states": {"bin_width_cm-1": 50, "percent_of_modes": [2, 5, 9, 8, 9, 11, 10, 4, 2, 6, 10, 3, 0, 0, 1, 2, 5, 8, 2, 2]}, "mean_frequency_cm-1": 414, "mean_frequency_by_element_cm-1": {"Sr": 138, "Sn": 214, "Si": 575, "O": 476}, "debye_temperature_of_the_mean_frequency_K": 793, "widest_gap_cm-1": 160, "branch_groups": [{"branches": 28, "range_cm-1": [0, 420], "kinetic_energy_percent": {"O": 52, "Sr": 21, "Sn": 20}}, {"branches": 10, "range_cm-1": [427, 575], "kinetic_energy_percent": {"O": 82, "Si": 15}}, {"branches": 8, "range_cm-1": [735, 900], "kinetic_energy_percent": {"O": 76, "Si": 23}}, {"branches": 2, "range_cm-1": [911, 981], "kinetic_energy_percent": {"O": 66, "Si": 33}}], "zero_point_energy_meV_per_atom": 76.9, "vibrational_free_energy_meV_per_atom": {"50 K": 77, "100 K": 75, "200 K": 66, "298 K": 51, "600 K": -31, "1000 K": -194}, "vibrational_entropy_J_per_K_mol_atoms": {"50 K": 1.5, "100 K": 4.8, "200 K": 12.2, "298 K": 18.5, "600 K": 32.7, "1000 K": 44.7}, "isochoric_heat_capacity_J_per_K_mol_atoms": {"50 K": 2.8, "100 K": 7.4, "200 K": 13.9, "298 K": 17.8, "600 K": 22.4, "1000 K": 24.0}, "isochoric_specific_heat_at_298_K_J_per_g_K": 0.452, "mean_on_site_force_constant_N_per_m": {"Sr": 137, "Sn": 454, "Si": 680, "O": 272}, "rms_displacement_along_one_axis_at_298_K_Å": {"Sr": 0.117, "Sn": 0.062, "Si": 0.064, "O": 0.087}, "rms_displacement_along_one_axis_at_0_K_Å": {"Sr": 0.045, "Sn": 0.03, "Si": 0.04, "O": 0.056}, "rms_displacement_by_axis_at_298_K_Å": {"Sr": {"a": 0.12, "b": 0.066, "c": 0.174}, "Sn": {"a": 0.064, "b": 0.064, "c": 0.058}, "Si": {"a": 0.061, "b": 0.061, "c": 0.07}, "O": {"a": 0.092, "b": 0.078, "c": 0.09}}}, "ground_state": {"method": "r²SCAN", "program": "dft", "energy_above_hull_meV_per_atom": 7, "magnetic_order": "none"}, "notes_on_the_results": {"notes": ["The zone's boundary is listed only where a wave doubles the cell. The softest mode there has 76% of its kinetic energy on Sr and 15% on O. Sr moves furthest."]}, "run_times": {"this_property": ["r²SCAN single point, 31 runs (16 atoms, 4×4×4 k-mesh): 12 to 25 s each on 4 vCPUs (AMD EPYC), summing to 8.7 min.", "r²SCAN single point, 92 runs (32 atoms, 32 k-points): 10 to 17 s each on 16 vCPUs, summing to 20 min.", "r²SCAN DFPT permittivity and Born charges with their ground state (16 atoms, 48 k-points, further k-points of its own for the field's response): 18 s on 16 vCPUs (AMD EPYC).", "phonopy, phonon spectrum and thermal properties from given force constants (16 atoms): 4 s on 4 vCPUs (AMD EPYC).", "phonopy, phonon density of states from given force constants (16 atoms): 2 s on 4 vCPUs (AMD EPYC).", "phonopy, phonon dispersion from given force constants (16 atoms): 1 s on 4 vCPUs (AMD EPYC).", "Together these used 6.0 vCPU-hours."]}}